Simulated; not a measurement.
{"formula": "Ba2InSbSe5", "space_group": "Cmc2_1", "property": "point defect", "of": {"defect": "Cr on In's site"}, "method": {"name": "HSE06 supercell at one k-point, with the atoms held where r²SCAN+rVV10 left them after a search in PBEsol, and corrected for its size", "program": "VASP 6.6.1, with our DFT code for the band gap and the permittivities, and pydefect 0.10.1 for the correction", "known_error": "Twelve levels of V to Ni in five semiconductors, none an oxide or halide, lay 0.2 eV too near the valence band on average and up to 0.75."}, "notes": ["Only the nearest neighbours are listed, so longer bonds may be left out.", "The remaining notes are on the crystal's structure and ground state.", "Without spin–orbit coupling, a narrow gap in r²SCAN+rVV10 of a compound of Sb, Te, Hg or Tl can be too wide as well as too narrow."], "caution": "Some of these results are doubtful; see the notes after them.", "values": {"host_band_gap_eV": 1.48, "stable_charges": null, "transition_levels": [{"charges": "+2/+1", "above_valence_band_eV": null, "below_conduction_band_eV": null}, {"charges": "+1/0", "above_valence_band_eV": 0.22, "below_conduction_band_eV": 1.26}, {"charges": "0/-1", "above_valence_band_eV": 0.51, "below_conduction_band_eV": 0.97}]}, "structure": {"cell": {"a": 4.304, "b": 19.022, "c": 13.157}, "sites": [["Ba", "4a", 0, 0.1134, 0], ["Ba", "4a", 0, 0.1297, 0.3788], ["In", "4a", 0, 0.4393, 0.2418], ["Sb", "4a", 0, 0.218, 0.6658], ["Se", "4a", 0, 0.0439, 0.6306], ["Se", "4a", 0, 0.2836, 0.0252], ["Se", "4a", 0, 0.3104, 0.3213], ["Se", "4a", 0, 0.3545, 0.687], ["Se", "4a", 0, 0.4963, 0.9121]], "relaxed_in": "r²SCAN+rVV10", "starting_structure": "a measured one from the Crystallography Open Database"}, "ground_state": {"method": "r²SCAN+rVV10", "program": "our DFT code", "energy_above_hull_meV_per_atom": 0, "magnetic_order": "none"}, "notes_on_the_results": {"notes": ["By its imaginary polar vibration the perfect crystal would distort at 0 K, and these numbers are for the undistorted form.", "Charges from +3 to −3 were calculated, in a supercell of 54 atoms whose images lie 11.5 Å apart. There, at one mean-value k-point, away from Γ, VASP relaxed 41 defect structures with PBEsol, and then, with r²SCAN+rVV10, the best at each charge that the defect held. A relaxation stops, often at its first step in the second functional, once it is predicted to gain under 4 meV more in the first or 8 meV in the second, and that gain is counted. One that runs out of steps may have up to 50 meV left. The size correction (after Kumagai and Oba) uses a static permittivity taken as 15 to over 200 by axis. In our DFT code's perturbation theory with r²SCAN a polar vibration is imaginary, at 38i cm⁻¹, so the crystal has no static permittivity of its own, and that vibration is taken as real and very soft.", "VASP then ran HSE06 on seven of the defect's structures and on the perfect cell, with the atoms held. Those are the states that were stable in r²SCAN or might become so, with any other spin that lay lowest in PBEsol but that neither of the two could hold, and the hybrid hasn't tested any other charge. The valence-band top is the perfect cell's highest level, moved by r²SCAN's step from its k-point to the true top, and the gap of 1.5 eV is HSE06's by our DFT code. These values leave out spin–orbit coupling, which narrows the ground state's gap by 0.03 eV.", "A carrier is widely spread in the hybrid. In so small a cell its exchange with itself and the size correction then make its level too deep, so that isn't settled.", "As the Fermi level rises through the gap, the defect's charge seems to go from +2 to +1, then 0, then −1. (+2/+1) isn't settled, and came out 0.04 eV above the valence-band top and 1.43 eV below the conduction-band bottom. (+1/0) lies 0.22 eV above the valence-band top and 1.26 eV below the conduction-band bottom. (0/−1) lies 0.51 eV above the valence-band top and 0.97 eV below the conduction-band bottom.", "Counting from the valence-band top, the study from r²SCAN+rVV10's energies, in the same gap, has (+1/0) at 0.49 eV; (0/−1) at 0.71 eV; (−1/−2) at 1.29 eV.", "At a charge of +2, with one unpaired electron and 66% of the atoms' spin on one Cr, it has 4 Se at 2.28 to 2.37 Å, where In had 4 Se at 2.55 to 2.66 Å. At a charge of +1, with two unpaired electrons and 81% of the atoms' spin on one Cr, it has 4 Se at 2.29 to 2.38 Å, where In had 4 Se at 2.55 to 2.66 Å. At a charge of 0, with three unpaired electrons and 89% of the atoms' spin on one Cr, it has 4 Se at 2.37 to 2.48 Å, where In had 4 Se at 2.55 to 2.66 Å. At a charge of −1, with four unpaired electrons and 95% of the atoms' spin on one Cr, it has 4 Se at 2.45 to 2.58 Å, where In had 4 Se at 2.55 to 2.66 Å.", "In HSE06 some of the charge is in a band at a charge of +3 and −3, so those are left out.", "At a charge of +2 a carrier has a wide orbital, which in so small a cell gains up to 0.08 eV too much by exchange with itself, so it may be bound that much less.", "Where Cr has a partly filled d or f shell, its levels are less sure, since its structures and spins come from semilocal functionals, and a hybrid too can misplace such a shell. That near the valence-band top, and at so high a charge, (+2/+1) may not lie in the gap at all, given the error of the correction for the cell's size.", "These further numbers aren't settled. States at a charge of +3 and −3 aren't counted, since some of the charge is in a band. If they are counted, then by HSE06's own states, at +3, +2, +1, 0, −1, −2 and −3, (+3/+1) lies 0.07 eV above the valence-band top, and (−1/−3) lies 0.04 eV below the conduction-band bottom. The energy of so spread an electron depends on the cell. At its one k-point, the perfect crystal's lowest empty level lies 0.24 eV above the conduction-band bottom, and the electron gains up to 0.08 eV by exchange with itself. The energy of so spread a hole depends on the cell. At its one k-point, the perfect crystal's highest filled level lies 0.19 eV below the valence-band top, and the hole gains up to 0.08 eV by exchange with itself."]}, "run_times": {"this_property": ["Our DFT code, r²SCAN single point, 2 runs (18 atoms): 50 s (20 k-points) and 2.4 min (80 k-points) on 4 vCPUs (Intel Xeon).", "Our DFT code, r²SCAN single point with band energies, 2 runs (18 atoms, 20 k-points): 12 s (bands at 21 k-points) and 18 s (bands at 49 k-points) on 16 vCPUs (AMD EPYC).", "Our DFT code, r²SCAN single point with band energies (18 atoms, 20 k-points, bands at 17 k-points): 2.0 min on 4 vCPUs (Intel Xeon).", "Our DFT code, HSE06 single point with band energies (18 atoms, 40 k-points, bands at 2 k-points): 6.8 min on 32 vCPUs (AMD EPYC).", "Our DFT code, r²SCAN single point with band energies (18 atoms, 60 k-points, bands at 4 k-points): 43 s on 4 vCPUs (AMD EPYC).", "Our DFT code, r²SCAN DFPT Γ-point phonons, permittivity and Born charges with their ground state (18 atoms, 40 k-points, further k-points of its own for the field's response): 3.2 min on 16 vCPUs (AMD EPYC).", "Our DFT code, r²SCAN DFPT Γ-point phonons with their ground state (18 atoms, 120 k-points): 3.2 min on 16 vCPUs (AMD EPYC).", "pydefect, finite-size charge corrections, 50 runs: 2 to 6 s each on 4 vCPUs, summing to 2.8 min.", "Its runs, timed or not, include those on the perfect crystal, and the semilocal search for the defect's structures."]}}